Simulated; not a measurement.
{"formula": "AgBiOTe", "space_group": "P4/nmm", "property": "elastic stiffness", "method": {"name": "r²SCAN, from the stresses under strains of about 1% with the atoms relaxed, at 0 K", "program": "dft", "known_error": "In our tests of r²SCAN on semiconductors and insulators without moments, the bulk modulus was typically 6% from the measured one (167 crystals), and the shear modulus 4%, mostly too high (57)."}, "notes": ["The constants are the independent ones, in Voigt's notation, with x along a and y in the plane of a and b.", "The first three moduli are a polycrystal's, as Hill's means of Reuss's and Voigt's bounds, and they give the sound speeds and the Debye temperature. The hydrostatic bulk modulus is a single crystal's, in the limit of zero pressure. The minimum conductivity is Cahill's estimate of what vibrations alone would carry in the same solid fully disordered, at high temperature, and isn't the crystal's.", "An elastically stable crystal can still have unstable vibrations.", "The values leave out spin–orbit coupling.", "The remaining notes are on the crystal's structure and ground state.", "The ground state's two gaps alone don't show whether spin–orbit coupling has inverted the bands.", "r²SCAN puts Cu's and Ag's filled d levels too high, so such a compound's gap is typically 0.6 to 1.1 eV too narrow, and can close.", "With spin–orbit coupling a gap in r²SCAN is usually too narrow, unless the bands are inverted, so it needn't be nearer the real one than the gap without."], "structure": {"origin_choice": 2, "cell": {"a": 4.094, "c": 10.139}, "sites": [["Ag", "2a", 0.75, 0.25, 0], ["Bi", "2c", 0.25, 0.25, 0.3823], ["O", "2b", 0.75, 0.25, 0.5], ["Te", "2c", 0.25, 0.25, 0.7968]], "relaxed_in": "r²SCAN", "starting_structure": "a calculated one, made by putting other elements into a structure from the Materials Project or the Crystallography Open Database and relaxing it with the learned potential PET-OMat"}, "values": {"bulk_modulus_GPa": 71.6, "shear_modulus_GPa": 28.7, "young_modulus_GPa": 75.9, "poisson_ratio": 0.32, "elastically_stable": true, "elastic_constants_GPa": {"C11": 125, "C12": 55.3, "C13": 47.7, "C33": 99.2, "C44": 20.6, "C66": 42.0}, "density_g_per_cm3": 9.0, "hydrostatic_bulk_modulus_GPa": 70.9, "bulk_modulus_bounds_GPa": [70.9, 72.3], "shear_modulus_bounds_GPa": [27.5, 29.9], "universal_anisotropy_index": 0.46, "bulk_over_shear_modulus": 2.5, "young_moduli_along_x_y_z_GPa": [92.0, 92.0, 74.0], "linear_compressibilities_along_x_y_z_per_TPa": [3.86, 3.86, 6.37], "longitudinal_sound_speed_km_per_s": 3.49, "transverse_sound_speed_km_per_s": 1.79, "mean_sound_speed_km_per_s": 2.0, "debye_temperature_K": 215, "minimum_lattice_thermal_conductivity_W_per_m_K": 0.51}, "ground_state": {"method": "r²SCAN", "program": "dft", "energy_above_hull_meV_per_atom": 13, "magnetic_order": "none"}, "run_times": {"this_property": ["r²SCAN relaxation in a fixed cell for the elastic constants, 5 runs (8 atoms, 2,023 k-points): from 37 s (3 steps) to 3.6 min (6 steps) on 16 vCPUs (AMD EPYC), summing to 9.8 min.", "r²SCAN single point for the elastic constants (8 atoms, 2,023 k-points): 12 s on 16 vCPUs (AMD EPYC).", "Together these used 2.7 vCPU-hours."]}}